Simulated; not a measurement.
{"formula": "PbTi3O7", "space_group": "P2_1/m", "property": "point defect", "of": {"defect": "Ti on Pb's site"}, "method": {"name": "HSE06 supercell at one k-point, with the atoms held where r²SCAN left them after a search in PBEsol, and corrected for its size", "program": "VASP 6.6.1, with our DFT code for the band gap and the permittivities, and pydefect 0.10.1 for the correction", "known_error": "This sort of defect wasn't checked systematically, but donors' levels deeper than 0.1 eV were 0.3 eV from measured ones on average, and anion vacancies' 0.5 eV."}, "notes": ["Charges from +2 to 0 were calculated, in a supercell of 88 atoms whose images lie 10.1 Å apart. There, at one mean-value k-point, away from Γ, VASP relaxed eight defect structures with PBEsol, and then, with r²SCAN, the best at each charge that the defect held. A relaxation stops, often at its first step in the second functional, once it is predicted to gain under 4 meV more in the first or 8 meV in the second, and that gain is counted. One that runs out of steps may have up to 50 meV left. The size correction (after Kumagai and Oba) uses a static permittivity of 32 to 65 by axis.", "Where Ti has a partly filled d or f shell, its levels are less sure, since its structures and spins are r²SCAN's, and a hybrid too can misplace such a shell.", "In such a compound of Pb and Ti, HSE06's gap may be too wide as well as too narrow, and the levels' depths err with it.", "The remaining notes are on the crystal's structure and ground state.", "The gap in r²SCAN is typically 20 to 30% too narrow, by our tests."], "caution": "Some of these results are doubtful; see the notes after them.", "values": {"host_band_gap_eV": 3.31, "stable_charges": [2, 1, 0], "further_charges_may_be_stable": true, "transition_levels": [{"charges": "+2/+1", "above_valence_band_eV": 2.57, "below_conduction_band_eV": 0.75}, {"charges": "+1/0", "above_valence_band_eV": null, "below_conduction_band_eV": null}]}, "structure": {"cell": {"a": 6.608, "b": 3.805, "c": 10.756, "beta": 98.2}, "sites": [["Pb", "2e", 0.0043, 0.25, 0.1503], ["Ti", "2e", 0.2537, 0.25, 0.6553], ["Ti", "2e", 0.5516, 0.25, 0.8986], ["Ti", "2e", 0.6942, 0.25, 0.5653], ["O", "2e", 0.2505, 0.25, 0.8237], ["O", "2e", 0.3556, 0.25, 0.4788], ["O", "2e", 0.4739, 0.25, 0.0732], ["O", "2e", 0.566, 0.25, 0.7143], ["O", "2e", 0.7444, 0.25, 0.383], ["O", "2e", 0.8324, 0.25, 0.9443], ["O", "2e", 0.9552, 0.25, 0.6291]], "relaxed_in": "r²SCAN", "starting_structure": "a calculated one from the Materials Project"}, "ground_state": {"method": "r²SCAN", "program": "our DFT code", "energy_above_hull_meV_per_atom": 0, "magnetic_order": "none"}, "notes_on_the_results": {"notes": ["VASP then ran HSE06 on two of the defect's structures and on the perfect cell, with the atoms held. Those are the states that were stable in r²SCAN or might become so, and the hybrid hasn't tested any other charge. The valence-band top is the perfect cell's highest level, moved by r²SCAN's step from its k-point to the true top, and the gap of 3.3 eV is HSE06's by our DFT code. These values leave out spin–orbit coupling, which hardly changes the ground state's gap.", "As the Fermi level rises through the gap, the defect's charge goes from +2 to +1, then 0. (+2/+1) lies 2.57 eV above the valence-band top and 0.75 eV below the conduction-band bottom. (+1/0) isn't settled: at a charge of 0, a further electron may well be held like the one before it, but this method can't show by how much. It isn't known whether the defect can turn negative.", "Counting from the valence-band top, the study from r²SCAN's energies, in the same gap, has (+2/+1) at 2.86 eV; (+1/0) not settled. That study's energy at a charge of +1 isn't plain r²SCAN's, whose self-interaction tends to spread a carrier. The trapped electron's energy is taken from its orbital, as calculated in the same structure without that carrier.", "At a charge of +2, it has 5 O at 1.76 to 2.20 Å, where Pb had 5 O at 2.34 to 2.58 Å, and lies 0.6 Å off the site. At a charge of +1, with one unpaired electron and 91% of the atoms' spin on one Ti, it has 5 O at 1.90 to 2.27 Å, where Pb had 5 O at 2.34 to 2.58 Å, and lies 0.4 Å off the site.", "With self-interaction taken out, the study in r²SCAN traps an electron 0.45 eV from the conduction-band bottom, at a charge of +1. Methods can differ by half an eV or more on such a carrier, even on one structure.", "Places off the site weren't searched at a charge of +2, and so small an ion may lie lower at one. Only the nearest neighbours are listed, so longer bonds may be left out."]}, "run_times": {"this_property": ["Our DFT code, r²SCAN single point (22 atoms, 36 k-points): 9 s on 4 vCPUs (AMD EPYC).", "Our DFT code, HSE06 single point with band energies (22 atoms, 36 k-points, bands at 5 k-points): 2.2 min on 16 vCPUs (AMD EPYC).", "Our DFT code, r²SCAN single point with band energies (22 atoms, 80 k-points, bands at 4 k-points): 13 s on 4 vCPUs (AMD EPYC).", "Our DFT code, r²SCAN DFPT Γ-point phonons, permittivity and Born charges with their ground state (22 atoms, 60 k-points, further k-points of its own for the field's response): 64 s on 16 vCPUs (AMD EPYC).", "pydefect, finite-size charge corrections, 14 runs: 2 to 7 s each on 4 vCPUs (AMD EPYC), summing to 59 s.", "Its runs, timed or not, include those on the perfect crystal, and the semilocal search for the defect's structures."]}}